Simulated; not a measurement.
{"formula": "TiSnBi", "space_group": "Fddd", "property": "Bader charges", "method": {"name": "r²SCAN, with Bader's analysis of the density", "program": "our DFT code", "known_error": "In our tests on over 100 crystals, our DFT code's and VASP's mean charges of an element differed by 0.01 e in the median, and by about 0.3 e at most, in perchlorates, where our DFT code's match a calculation with all the electrons."}, "notes": ["A Bader charge is not an oxidation state: in a salt it's usually smaller, and in an alloy it also counts how the atoms share the space.", "Our own script averages the atoms' charges, and gives any maximum of the density on a bond between two like atoms of a non-metal or metalloid to those atoms.", "Electrons between the atoms, as in an electride, count as an atom's unless the density has a maximum there.", "The values leave out spin–orbit coupling."], "values": {"mean_charges_e": {"Ti": 1.0, "Sn": -0.53, "Bi": -0.47}, "mean_basin_volumes_Å3": {"Ti": 12.7, "Sn": 27.9, "Bi": 29.1}}, "structure": {"origin_choice": 2, "cell": {"a": 5.724, "b": 9.948, "c": 19.56}, "sites": [["Ti", "16g", 0.125, 0.125, 0.2518], ["Sn", "16g", 0.125, 0.125, 0.5408], ["Bi", "16f", 0.125, 0.2934, 0.125]], "relaxed_in": "r²SCAN", "starting_structure": "a calculated one from the Alexandria database"}, "ground_state": {"method": "r²SCAN", "program": "our DFT code", "energy_above_hull_meV_per_atom": 81, "magnetic_order": "none"}, "notes_on_the_results": {"notes": ["The remaining notes are on the crystal's structure and ground state.", "Another structure of this formula, one built by analogy in space group Fddd too but with its atoms arranged differently, lies 38 meV per atom below the crystal."]}, "run_times": {"this_property": ["Our DFT code, r²SCAN single point with Bader charges (12 atoms, 320 k-points): 10 s on 16 vCPUs (AMD EPYC)."]}}